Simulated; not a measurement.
{"series": "Ions by the loss of py from Hf(py)X4, in the gas", "what_changes": "the ligand X", "about": "These values are gathered from the members' own records, and the series may have further members that aren't given here. A pair of members is compared in the methods that have both. The methods disagree on it if two put it in opposite orders, each by more than any stated margin, and it's otherwise too close to tell if one is within that margin. Signs are counted likewise. A percentage is null where the mean size is within the margin. Agreement between methods doesn't show that they're right.", "quantities": [{"quantity": "the threshold at 0 K of dissociative ionisation, in eV", "methods_and_checks": ["A threshold is the least energy that an electron has to bring for the parts at rest, with no barrier or resonance calculated, and a negative one means that the step gives out energy. Single points in PySCF, in a triple-zeta basis with diffuse functions (quadruple zeta for CCSD(T)), on ωB97X-D3(BJ) structures, with a shared spin–orbit shift and, unless the value is vertical, zero-point energy. A member may never have been made. Each ion has the lowest form that any start reached. Other isomers weren't searched for, and may lie lower. The check that follows covers only the members that are marked as within it. On 16 measured thresholds of dissociative ionisation (of halomethanes, three hydrides and three carbonyls), ωB97M-V is off by a mean of 0.25 eV (2.1%), which passes the limit of 3% that was set beforehand, as do its trends."], "members": [{"member": "e⁻ + HfF4(py) → HfF4⁺ + pyridine + 2 e⁻ (X = F)", "ωB97M-V": 15.17, "PBE0-D3(BJ)": 14.94, "r²SCAN-D4": 14.83, "B2GP-PLYP-D3(BJ)": 15.46}, {"member": "e⁻ + HfCl4(py) → HfCl4⁺ + pyridine + 2 e⁻ (X = Cl)", "ωB97M-V": 12.44, "PBE0-D3(BJ)": 12.22, "r²SCAN-D4": 12.17, "B2GP-PLYP-D3(BJ)": 12.53}, {"member": "e⁻ + Hf(OMe)4(py) → Hf(OMe)4⁺ + pyridine + 2 e⁻ (X = OMe, methoxo)", "ωB97M-V": 9.8, "PBE0-D3(BJ)": 9.56, "r²SCAN-D4": 9.42, "B2GP-PLYP-D3(BJ)": 9.89}], "agreement": {"margin": 0.05, "all methods": {"on_each_member's_sign": {"agree": 3, "disagree": 0}, "on_each_pair's_order": {"agree": 3, "disagree": 0}}, "PBE0-D3(BJ) against ωB97M-V": {"on_each_member's_sign": {"agree": 3, "disagree": 0}, "on_each_pair's_order": {"agree": 3, "disagree": 0}, "mean_difference": -0.23, "mean_absolute_difference_as_percent_of_the_mean_size": 1.8, "mean_absolute_difference_in_changes_between_members_as_percent_of_their_mean_size": 0.4}, "r²SCAN-D4 against ωB97M-V": {"on_each_member's_sign": {"agree": 3, "disagree": 0}, "on_each_pair's_order": {"agree": 3, "disagree": 0}, "mean_difference": -0.33, "mean_absolute_difference_as_percent_of_the_mean_size": 2.6, "mean_absolute_difference_in_changes_between_members_as_percent_of_their_mean_size": 2.0}, "B2GP-PLYP-D3(BJ) against ωB97M-V": {"on_each_member's_sign": {"agree": 3, "disagree": 0}, "on_each_pair's_order": {"agree": 3, "disagree": 0}, "mean_difference": 0.157, "mean_absolute_difference_as_percent_of_the_mean_size": 1.3, "mean_absolute_difference_in_changes_between_members_as_percent_of_their_mean_size": 3.7}}}, {"quantity": "the threshold at 0 K of dissociative attachment, with the electron on what remains, in eV", "methods_and_checks": ["A threshold is the least energy that an electron has to bring for the parts at rest, with no barrier or resonance calculated, and a negative one means that the step gives out energy. Single points in PySCF, in a triple-zeta basis with diffuse functions (quadruple zeta for CCSD(T)), on ωB97X-D3(BJ) structures, with a shared spin–orbit shift and, unless the value is vertical, zero-point energy. A member may never have been made. Each ion has the lowest form that any start reached. Other isomers weren't searched for, and may lie lower. Thresholds of attachment aren't checked against measurements."], "members": [{"member": "e⁻ + HfF4(py) → HfF4⁻ + pyridine (X = F)", "ωB97M-V": 0.75, "PBE0-D3(BJ)": 0.66, "r²SCAN-D4": 0.68, "B2GP-PLYP-D3(BJ)": 0.8}, {"member": "e⁻ + HfCl4(py) → HfCl4⁻ + pyridine (X = Cl)", "ωB97M-V": -0.15, "PBE0-D3(BJ)": -0.14, "r²SCAN-D4": -0.15, "B2GP-PLYP-D3(BJ)": 0.05}, {"member": "e⁻ + Hf(OMe)4(py) → Hf(OMe)4⁻ + pyridine (X = OMe, methoxo)", "ωB97M-V": 1.45, "PBE0-D3(BJ)": 1.32, "r²SCAN-D4": 1.28, "B2GP-PLYP-D3(BJ)": 1.54}], "agreement": {"margin": 0.05, "all methods": {"on_each_member's_sign": {"agree": 2, "disagree": 0, "too_close_to_tell": 1}, "on_each_pair's_order": {"agree": 3, "disagree": 0}}, "PBE0-D3(BJ) against ωB97M-V": {"on_each_member's_sign": {"agree": 3, "disagree": 0}, "on_each_pair's_order": {"agree": 3, "disagree": 0}, "mean_difference": -0.07, "mean_absolute_difference_as_percent_of_the_mean_size": 9.8, "mean_absolute_difference_in_changes_between_members_as_percent_of_their_mean_size": 8.7}, "r²SCAN-D4 against ωB97M-V": {"on_each_member's_sign": {"agree": 3, "disagree": 0}, "on_each_pair's_order": {"agree": 3, "disagree": 0}, "mean_difference": -0.08, "mean_absolute_difference_as_percent_of_the_mean_size": 10.2, "mean_absolute_difference_in_changes_between_members_as_percent_of_their_mean_size": 10.6}, "B2GP-PLYP-D3(BJ) against ωB97M-V": {"on_each_member's_sign": {"agree": 2, "disagree": 0, "too_close_to_tell": 1}, "on_each_pair's_order": {"agree": 3, "disagree": 0}, "mean_difference": 0.113, "mean_absolute_difference_as_percent_of_the_mean_size": 14.5, "mean_absolute_difference_in_changes_between_members_as_percent_of_their_mean_size": 9.4}}}]}